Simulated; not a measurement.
{"material": "amorphous Ge₂Ta₂O₉ on GaN", "family": "amorphous insulators on GaN and silicon carbide", "design": {"channel": "GaN", "host": "Ge", "guest": "Ta", "share": 0.5, "nitrogen": 0}, "what": "one periodic stack of amorphous Ge₂Ta₂O₉ and GaN(0001), with two interfaces", "formula": "Ga120Ta16Ge16H18N120O81", "method": "Quenched from the melt with the learned potential PET-MAD, and partly relaxed in r²SCAN with the channel's inner planes held. The barriers use this stack's line-up, HSE06 edges for the channel, and dielectric-dependent PBE0 edges for the vibrating glass. The channel is two mirrored halves, whose backs are capped with hydrogen and face each other across a gap.", "check_against_measurements": {"summary": "Barriers for holes were compared with 18 photoemission values from three groups, mostly of simple oxides on GaN. A change of insulator within one group's values was 0.63 eV off, against 1.03 eV for predicting no change, but among the metal oxides alone it was hardly better than predicting no change. Barriers for electrons failed the same check (1.6 eV off, no better than no change), and oxynitrides, the interface's own dipole and the other properties are unchecked.", "properties": {"barrier for holes": {"bar": "missed, with an error in a change of 0.63 eV, where 0.5 was allowed and predicting no change gives 1.03", "least_change_taken_as_resolved": "0.65 eV"}}, "failed": {"barrier for electrons": "an error in a change of 1.63 eV, against a bar of 0.50 and 1.60 for predicting no change"}}, "known_limit": "Against 12 measured cases on GaN and SiC, ten of this method's conduction edges were within about 0.8 eV, as often high as low. MgO's was about 3 eV too low, and that of an oxide of Al and Ti 1.5 eV too high. So a change in the barrier for electrons between insulators was no better than predicting none.", "caveats": ["By our own rule, a cell is partly crystallised if its cations' strongest Bragg peak is over half a perfect crystal's. Glassy ones have 0.15 to 0.4 of it, and some lie between.", "The hybrid's gaps of these glasses can miss those of real films by about 2 eV either way. Silica's is 9.9 eV against a measured 8.9 (Afanas'ev and Stesmans, 2000), and MgO's barriers on GaN are 2.3 eV for holes and 0.1 for electrons, against a measured 1.2 and 2.8 (Supardan and colleagues, 2019)."], "against_photoemission": "This very pair wasn't compared. In the check's Ta₂O₅ on GaN, the insulator's conduction edge over the channel's valence edge is 0.78 eV above one group's measured value, and the barrier for holes is 0.44 eV above one group's measured value. This design may miss by another amount.", "quench_ps": 13.8, "partly_crystallised": false, "strongest_bragg_peak_of_the_cations": 0.251, "barriers_ev": {"electrons": 1.521, "holes": 1.784}, "r2scan_gap_at_one_k_point_ev": 2.296, "largest_force_left_ev_angstrom": 0.09, "structure_from_learned_potential": {"lattice_angstrom": [[9.567, 5.524, 0.0], [-9.567, 5.524, 0.0], [0.0, 0.0, 46.13]], "sites_fractional": [["Ga", 0.9964, 0.4984, 0.6095], ["Ga", 0.1648, 0.8364, 0.6091], ["Ga", 0.9977, 0.9993, 0.6055], ["Ga", 0.1702, 0.3339, 0.6103], ["Ga", 0.3304, 0.6705, 0.6104], ["Ga", 0.3324, 0.1666, 0.6092], ["Ga", 0.5021, 0.5069, 0.6094], ["Ga", 0.6646, 0.8344, 0.6071], ["Ga", 0.4966, 0.9975, 0.6054], ["Ga", 0.6636, 0.3338, 0.607], ["Ga", 0.8324, 0.6675, 0.6075], ["Ga", 0.8382, 0.171, 0.6061], ["N", 0.1617, 0.667, 0.5956], ["N", 0.3302, 0.0017, 0.5936], ["N", 0.1665, 0.1666, 0.5949], ["N", 0.3335, 0.5041, 0.596], ["N", 0.4968, 0.8312, 0.5938], ["N", 0.4964, 0.3368, 0.5949], ["N", 0.6667, 0.669, 0.5939], ["N", 0.8324, 0.0017, 0.5931], ["N", 0.6681, 0.167, 0.594], ["N", 0.831, 0.4992, 0.5944], ["N", 0.9984, 0.8338, 0.5931], ["N", 0.0062, 0.3369, 0.5945], ["Ga", 0.166, 0.6667, 0.5529], ["Ga", 0.3318, 0.0002, 0.5518], ["Ga", 0.1673, 0.1673, 0.5522], ["Ga", 0.3334, 0.5009, 0.5531], ["Ga", 0.499, 0.8321, 0.5518], ["Ga", 0.4991, 0.334, 0.5523], ["Ga", 0.6667, 0.6666, 0.5519], ["Ga", 0.833, 0.9999, 0.5512], ["Ga", 0.667, 0.1668, 0.5516], ["Ga", 0.8336, 0.5001, 0.5521], ["Ga", 0.0001, 0.833, 0.5515], ["Ga", 0.0019, 0.3346, 0.5522], ["N", 0.0, 0.5, 0.5381], ["N", 0.1667, 0.8333, 0.5381], ["N", 0.0, 0.0, 0.5381], ["N", 0.1667, 0.3333, 0.5381], ["N", 0.3333, 0.6667, 0.5381], ["N", 0.3333, 0.1667, 0.5381], ["N", 0.5, 0.5, 0.5381], ["N", 0.6667, 0.8333, 0.5381], ["N", 0.5, 0.0, 0.5381], ["N", 0.6667, 0.3333, 0.5381], ["N", 0.8333, 0.6667, 0.5381], ["N", 0.8333, 0.1667, 0.5381], ["Ga", 0.0, 0.5, 0.4956], ["Ga", 0.1667, 0.8333, 0.4956], ["Ga", 0.0, 0.0, 0.4956], ["Ga", 0.1667, 0.3333, 0.4956], ["Ga", 0.3333, 0.6667, 0.4956], ["Ga", 0.3333, 0.1667, 0.4956], ["Ga", 0.5, 0.5, 0.4956], ["Ga", 0.6667, 0.8333, 0.4956], ["Ga", 0.5, 0.0, 0.4956], ["Ga", 0.6667, 0.3333, 0.4956], ["Ga", 0.8333, 0.6667, 0.4956], ["Ga", 0.8333, 0.1667, 0.4956], ["N", 0.1667, 0.6667, 0.4818], ["N", 0.3333, 1.0, 0.4818], ["N", 0.1667, 0.1667, 0.4818], ["N", 0.3333, 0.5, 0.4818], ["N", 0.5, 0.8333, 0.4818], ["N", 0.5, 0.3333, 0.4818], ["N", 0.6667, 0.6667, 0.4818], ["N", 0.8333, 1.0, 0.4818], ["N", 0.6667, 0.1667, 0.4818], ["N", 0.8333, 0.5, 0.4818], ["N", 0.0, 0.8333, 0.4818], ["N", 1.0, 0.3333, 0.4818], ["Ga", 0.1667, 0.6667, 0.4393], ["Ga", 0.3333, 1.0, 0.4393], ["Ga", 0.1667, 0.1667, 0.4393], ["Ga", 0.3333, 0.5, 0.4393], ["Ga", 0.5, 0.8333, 0.4393], ["Ga", 0.5, 0.3333, 0.4393], ["Ga", 0.6667, 0.6667, 0.4393], ["Ga", 0.8333, 1.0, 0.4393], ["Ga", 0.6667, 0.1667, 0.4393], ["Ga", 0.8333, 0.5, 0.4393], ["Ga", 0.0, 0.8333, 0.4393], ["Ga", 1.0, 0.3333, 0.4393], ["N", 0.0, 0.5, 0.4255], ["N", 0.1667, 0.8333, 0.4255], ["N", 0.0, 0.0, 0.4255], ["N", 0.1667, 0.3333, 0.4255], ["N", 0.3333, 0.6667, 0.4255], ["N", 0.3333, 0.1667, 0.4255], ["N", 0.5, 0.5, 0.4255], ["N", 0.6667, 0.8333, 0.4255], ["N", 0.5, 0.0, 0.4255], ["N", 0.6667, 0.3333, 0.4255], ["N", 0.8333, 0.6667, 0.4255], ["N", 0.8333, 0.1667, 0.4255], ["Ga", 0.0, 0.5, 0.383], ["Ga", 0.1667, 0.8333, 0.383], ["Ga", 0.0, 0.0, 0.383], ["Ga", 0.1667, 0.3333, 0.383], ["Ga", 0.3333, 0.6667, 0.383], ["Ga", 0.3333, 0.1667, 0.383], ["Ga", 0.5, 0.5, 0.383], ["Ga", 0.6667, 0.8333, 0.383], ["Ga", 0.5, 0.0, 0.383], ["Ga", 0.6667, 0.3333, 0.383], ["Ga", 0.8333, 0.6667, 0.383], ["Ga", 0.8333, 0.1667, 0.383], ["N", 0.1667, 0.6667, 0.3691], ["N", 0.3333, 1.0, 0.3691], ["N", 0.1667, 0.1667, 0.3691], ["N", 0.3333, 0.5, 0.3691], ["N", 0.5, 0.8333, 0.3691], ["N", 0.5, 0.3333, 0.3691], ["N", 0.6667, 0.6667, 0.3691], ["N", 0.8333, 1.0, 0.3691], ["N", 0.6667, 0.1667, 0.3691], ["N", 0.8333, 0.5, 0.3691], ["N", 0.0, 0.8333, 0.3691], ["N", 1.0, 0.3333, 0.3691], ["H", 0.3333, 1.0, 0.347], ["H", 0.1667, 0.1667, 0.347], ["H", 0.3333, 0.5, 0.347], ["H", 0.5, 0.8333, 0.347], ["H", 0.6667, 0.6667, 0.347], ["H", 0.6667, 0.1667, 0.347], ["H", 0.8333, 0.5, 0.347], ["H", 0.0, 0.8333, 0.347], ["H", 1.0, 0.3333, 0.347], ["Ga", 0.003, 0.5011, 0.9993], ["Ga", 0.1704, 0.8361, 0.0011], ["Ga", 0.9942, 0.9951, 0.998], ["Ga", 0.1752, 0.3379, 0.0005], ["Ga", 0.3342, 0.6689, 0.9986], ["Ga", 0.3308, 0.1651, 0.0015], ["Ga", 0.5024, 0.5059, 0.0009], ["Ga", 0.6679, 0.8388, 0.0002], ["Ga", 0.4996, 0.0049, 0.0001], ["Ga", 0.666, 0.3369, 0.9996], ["Ga", 0.8401, 0.6709, 1.0], ["Ga", 0.8311, 0.1672, 0.0007], ["N", 0.1688, 0.6668, 0.0135], ["N", 0.3351, 0.0031, 0.0152], ["N", 0.1607, 0.1635, 0.0133], ["N", 0.3379, 0.5074, 0.0147], ["N", 0.4983, 0.8362, 0.0136], ["N", 0.497, 0.3363, 0.0138], ["N", 0.6716, 0.6725, 0.0138], ["N", 0.833, 0.0017, 0.0142], ["N", 0.6654, 0.1714, 0.0142], ["N", 0.8368, 0.4999, 0.0138], ["N", 0.0041, 0.8356, 0.014], ["N", 0.0035, 0.3333, 0.0125], ["Ga", 0.1673, 0.6664, 0.056], ["Ga", 0.3339, 0.0003, 0.0568], ["Ga", 0.1649, 0.1655, 0.0559], ["Ga", 0.3343, 0.5016, 0.0566], ["Ga", 0.4994, 0.8334, 0.0559], ["Ga", 0.4999, 0.3339, 0.0562], ["Ga", 0.6678, 0.6679, 0.0561], ["Ga", 0.8336, 1.0, 0.0562], ["Ga", 0.6662, 0.1673, 0.0562], ["Ga", 0.834, 0.4998, 0.0559], ["Ga", 0.0005, 0.8338, 0.0561], ["Ga", 0.0005, 0.3333, 0.0557], ["N", 0.0, 0.5, 0.0702], ["N", 0.1667, 0.8333, 0.0702], ["N", 0.0, 0.0, 0.0702], ["N", 0.1667, 0.3333, 0.0702], ["N", 0.3333, 0.6667, 0.0702], ["N", 0.3333, 0.1667, 0.0702], ["N", 0.5, 0.5, 0.0702], ["N", 0.6667, 0.8333, 0.0702], ["N", 0.5, 0.0, 0.0702], ["N", 0.6667, 0.3333, 0.0702], ["N", 0.8333, 0.6667, 0.0702], ["N", 0.8333, 0.1667, 0.0702], ["Ga", 0.0, 0.5, 0.1126], ["Ga", 0.1667, 0.8333, 0.1126], ["Ga", 0.0, 0.0, 0.1126], ["Ga", 0.1667, 0.3333, 0.1126], ["Ga", 0.3333, 0.6667, 0.1126], ["Ga", 0.3333, 0.1667, 0.1126], ["Ga", 0.5, 0.5, 0.1126], ["Ga", 0.6667, 0.8333, 0.1126], ["Ga", 0.5, 0.0, 0.1126], ["Ga", 0.6667, 0.3333, 0.1126], ["Ga", 0.8333, 0.6667, 0.1126], ["Ga", 0.8333, 0.1667, 0.1126], ["N", 0.1667, 0.6667, 0.1265], ["N", 0.3333, 1.0, 0.1265], ["N", 0.1667, 0.1667, 0.1265], ["N", 0.3333, 0.5, 0.1265], ["N", 0.5, 0.8333, 0.1265], ["N", 0.5, 0.3333, 0.1265], ["N", 0.6667, 0.6667, 0.1265], ["N", 0.8333, 1.0, 0.1265], ["N", 0.6667, 0.1667, 0.1265], ["N", 0.8333, 0.5, 0.1265], ["N", 0.0, 0.8333, 0.1265], ["N", 1.0, 0.3333, 0.1265], ["Ga", 0.1667, 0.6667, 0.1689], ["Ga", 0.3333, 1.0, 0.1689], ["Ga", 0.1667, 0.1667, 0.1689], ["Ga", 0.3333, 0.5, 0.1689], ["Ga", 0.5, 0.8333, 0.1689], ["Ga", 0.5, 0.3333, 0.1689], ["Ga", 0.6667, 0.6667, 0.1689], ["Ga", 0.8333, 1.0, 0.1689], ["Ga", 0.6667, 0.1667, 0.1689], ["Ga", 0.8333, 0.5, 0.1689], ["Ga", 0.0, 0.8333, 0.1689], ["Ga", 1.0, 0.3333, 0.1689], ["N", 0.0, 0.5, 0.1828], ["N", 0.1667, 0.8333, 0.1828], ["N", 0.0, 0.0, 0.1828], ["N", 0.1667, 0.3333, 0.1828], ["N", 0.3333, 0.6667, 0.1828], ["N", 0.3333, 0.1667, 0.1828], ["N", 0.5, 0.5, 0.1828], ["N", 0.6667, 0.8333, 0.1828], ["N", 0.5, 0.0, 0.1828], ["N", 0.6667, 0.3333, 0.1828], ["N", 0.8333, 0.6667, 0.1828], ["N", 0.8333, 0.1667, 0.1828], ["Ga", 0.0, 0.5, 0.2252], ["Ga", 0.1667, 0.8333, 0.2252], ["Ga", 0.0, 0.0, 0.2252], ["Ga", 0.1667, 0.3333, 0.2252], ["Ga", 0.3333, 0.6667, 0.2252], ["Ga", 0.3333, 0.1667, 0.2252], ["Ga", 0.5, 0.5, 0.2252], ["Ga", 0.6667, 0.8333, 0.2252], ["Ga", 0.5, 0.0, 0.2252], ["Ga", 0.6667, 0.3333, 0.2252], ["Ga", 0.8333, 0.6667, 0.2252], ["Ga", 0.8333, 0.1667, 0.2252], ["N", 0.1667, 0.6667, 0.2391], ["N", 0.3333, 1.0, 0.2391], ["N", 0.1667, 0.1667, 0.2391], ["N", 0.3333, 0.5, 0.2391], ["N", 0.5, 0.8333, 0.2391], ["N", 0.5, 0.3333, 0.2391], ["N", 0.6667, 0.6667, 0.2391], ["N", 0.8333, 1.0, 0.2391], ["N", 0.6667, 0.1667, 0.2391], ["N", 0.8333, 0.5, 0.2391], ["N", 0.0, 0.8333, 0.2391], ["N", 1.0, 0.3333, 0.2391], ["H", 0.3333, 1.0, 0.2612], ["H", 0.1667, 0.1667, 0.2612], ["H", 0.3333, 0.5, 0.2612], ["H", 0.5, 0.8333, 0.2612], ["H", 0.6667, 0.6667, 0.2612], ["H", 0.6667, 0.1667, 0.2612], ["H", 0.8333, 0.5, 0.2612], ["H", 0.0, 0.8333, 0.2612], ["H", 1.0, 0.3333, 0.2612], ["O", 0.836, 0.3589, 0.754], ["Ta", 0.9607, 0.9131, 0.8534], ["O", 0.6733, 0.8639, 0.6465], ["Ta", 0.53, 0.558, 0.6884], ["O", 0.6286, 0.8409, 0.9602], ["Ge", 0.343, 0.7276, 0.685], ["O", 0.6896, 0.1724, 0.9077], ["O", 0.3891, 0.6036, 0.6969], ["O", 0.843, 0.6454, 0.9611], ["O", 0.5593, 0.8197, 0.8552], ["O", 0.5048, 0.1156, 0.7616], ["O", 0.4933, 0.8842, 0.6969], ["Ta", 0.7639, 0.4586, 0.7344], ["O", 0.0545, 0.8235, 0.7539], ["O", 0.421, 0.1179, 0.703], ["O", 0.4823, 0.893, 0.9146], ["Ta", 0.6617, 0.0273, 0.9334], ["Ta", 0.5265, 0.144, 0.6686], ["O", 0.9455, 0.4517, 0.901], ["O", 0.9591, 0.8528, 0.6974], ["O", 0.1997, 0.7249, 0.9126], ["O", 0.4064, 0.3654, 0.6942], ["O", 0.208, 0.847, 0.9625], ["O", 0.0498, 0.3508, 0.7914], ["O", 0.187, 0.3478, 0.7434], ["O", 0.8114, 0.1313, 0.7967], ["O", 0.7803, 0.9719, 0.915], ["O", 0.3456, 0.655, 0.957], ["Ge", 0.5068, 0.6824, 0.9436], ["O", 0.4348, 0.2272, 0.8628], ["O", 0.1953, 0.3256, 0.6497], ["O", 0.1091, 0.5623, 0.7512], ["O", 0.2987, 0.8165, 0.7541], ["O", 0.7857, 0.1366, 0.9624], ["O", 0.1513, 0.333, 0.8423], ["Ge", 0.1322, 0.3108, 0.8792], ["O", 0.1992, 0.73, 0.7001], ["O", 0.7006, 0.5313, 0.9092], ["O", 0.8717, 0.1686, 0.6468], ["O", 0.9174, 0.3712, 0.8406], ["O", 0.809, 0.0088, 0.6979], ["Ge", 0.6043, 0.7095, 0.8724], ["O", 0.6848, 0.1444, 0.6825], ["O", 0.4609, 0.995, 0.6443], ["O", 0.3038, 0.1434, 0.9618], ["O", 0.7719, 0.6067, 0.7584], ["O", 0.926, 0.9195, 0.9619], ["Ta", 0.2675, 0.2518, 0.9372], ["O", 0.3413, 0.1731, 0.6503], ["Ta", 0.8349, 0.7464, 0.7289], ["Ta", 0.9585, 0.2433, 0.8245], ["Ta", 0.5612, 0.4037, 0.882], ["O", 0.7161, 0.8805, 0.8033], ["O", 0.2657, 0.3729, 0.9641], ["O", 0.7015, 0.5738, 0.704], ["O", 0.5332, 0.5322, 0.8608], ["O", 0.9981, 0.9399, 0.8962], ["O", 0.9681, 0.9794, 0.6472], ["Ge", 0.9389, 0.9869, 0.9272], ["O", 0.9536, 0.2291, 0.8846], ["O", 0.3133, 0.6963, 0.6485], ["O", 0.6507, 0.7466, 0.7134], ["O", 0.0679, 0.1594, 0.936], ["Ge", 0.6905, 0.5161, 0.9463], ["O", 0.2815, 0.1533, 0.7495], ["O", 0.1638, 0.9811, 0.8529], ["O", 0.8464, 0.6808, 0.6469], ["O", 0.3037, 0.0323, 0.9085], ["O", 0.1373, 0.1459, 0.699], ["Ge", 0.442, 0.1928, 0.7368], ["O", 0.1466, 0.8665, 0.6478], ["Ge", 0.6415, 0.9029, 0.7144], ["O", 0.5323, 0.5514, 0.6489], ["O", 0.9708, 0.8314, 0.8167], ["Ge", 0.079, 0.9172, 0.7872], ["Ge", 0.9866, 0.8276, 0.6616], ["O", 0.5491, 0.5551, 0.9596], ["Ta", 0.329, 0.9039, 0.9312], ["O", 0.9911, 0.3471, 0.7066], ["Ge", 0.7927, 0.9978, 0.7719], ["Ta", 0.3976, 0.951, 0.7813], ["Ta", 0.8099, 0.2826, 0.8765], ["Ge", 0.8242, 0.9999, 0.6608], ["O", 0.0661, 0.0641, 0.7792], ["O", 0.4424, 0.3441, 0.9157], ["O", 0.7699, 0.3891, 0.6968], ["Ta", 0.117, 0.1615, 0.7402], ["O", 0.502, 0.9408, 0.8116], ["O", 0.8441, 0.8871, 0.7527], ["O", 0.9333, 0.1489, 0.7481], ["O", 0.7037, 0.3703, 0.8679], ["O", 0.4924, 0.0093, 0.9596], ["O", 0.9512, 0.0629, 0.8402], ["Ge", 0.6514, 0.9533, 0.8289], ["Ta", 0.8691, 0.3184, 0.6772], ["O", 0.2517, 0.9614, 0.7979], ["O", 0.7791, 0.7715, 0.8643], ["Ta", 0.0169, 0.3696, 0.7517], ["O", 0.5305, 0.669, 0.9072], ["O", 0.7385, 0.1132, 0.8492], ["Ta", 0.1063, 0.5362, 0.9225], ["O", 0.9595, 0.4493, 0.648], ["O", 0.6432, 0.3538, 0.9606], ["O", 0.2029, 0.4471, 0.9055], ["O", 0.2117, 0.2133, 0.8909], ["O", 0.0416, 0.4999, 0.9599], ["Ge", 0.2614, 0.2475, 0.6722], ["O", 0.5681, 0.3634, 0.7409], ["Ge", 0.1251, 0.7152, 0.7351], ["O", 0.633, 0.3032, 0.646], ["O", 0.6422, 0.9591, 0.7498], ["O", 0.945, 0.6303, 0.7209], ["Ge", 0.2763, 0.1035, 0.8765]]}, "structure_after_r2scan": {"lattice_angstrom": [[9.567, 5.524, 0.0], [-9.567, 5.524, 0.0], [0.0, 0.0, 46.13]], "sites_fractional": [["Ga", 0.9979, 0.4985, 0.6093], ["Ga", 0.1663, 0.8364, 0.609], ["Ga", 0.999, 0.9985, 0.6055], ["Ga", 0.172, 0.3333, 0.6103], ["Ga", 0.3316, 0.6698, 0.6102], ["Ga", 0.3344, 0.1662, 0.6091], ["Ga", 0.5035, 0.5064, 0.6095], ["Ga", 0.6654, 0.8341, 0.6071], ["Ga", 0.4977, 0.9971, 0.6056], ["Ga", 0.666, 0.3333, 0.6071], ["Ga", 0.8334, 0.6669, 0.6076], ["Ga", 0.8398, 0.1706, 0.6058], ["N", 0.1632, 0.6672, 0.5956], ["N", 0.3317, 0.0014, 0.5936], ["N", 0.1679, 0.1659, 0.5949], ["N", 0.335, 0.5035, 0.596], ["N", 0.4978, 0.831, 0.5938], ["N", 0.4989, 0.3366, 0.5951], ["N", 0.6678, 0.6688, 0.5941], ["N", 0.834, 0.0014, 0.5931], ["N", 0.6692, 0.1661, 0.594], ["N", 0.8324, 0.4992, 0.5943], ["N", 0.9995, 0.8334, 0.5931], ["N", 0.0079, 0.337, 0.5945], ["Ga", 0.1662, 0.6669, 0.5529], ["Ga", 0.332, 0.0001, 0.5517], ["Ga", 0.1674, 0.1672, 0.5522], ["Ga", 0.3337, 0.5008, 0.5531], ["Ga", 0.4992, 0.8322, 0.5517], ["Ga", 0.4995, 0.3341, 0.5524], ["Ga", 0.6668, 0.6666, 0.552], ["Ga", 0.8332, 0.9999, 0.5512], ["Ga", 0.667, 0.1666, 0.5516], ["Ga", 0.8337, 0.5002, 0.5521], ["Ga", 0.0002, 0.833, 0.5515], ["Ga", 0.0023, 0.3348, 0.5522], ["N", 0.0, 0.5, 0.5381], ["N", 0.1667, 0.8333, 0.5381], ["N", 0.0, 0.0, 0.5381], ["N", 0.1667, 0.3333, 0.5381], ["N", 0.3333, 0.6667, 0.5381], ["N", 0.3333, 0.1667, 0.5381], ["N", 0.5, 0.5, 0.5381], ["N", 0.6667, 0.8333, 0.5381], ["N", 0.5, 0.0, 0.5381], ["N", 0.6667, 0.3333, 0.5381], ["N", 0.8333, 0.6667, 0.5381], ["N", 0.8333, 0.1667, 0.5381], ["Ga", 0.0, 0.5, 0.4956], ["Ga", 0.1667, 0.8333, 0.4956], ["Ga", 0.0, 0.0, 0.4956], ["Ga", 0.1667, 0.3333, 0.4956], ["Ga", 0.3333, 0.6667, 0.4956], ["Ga", 0.3333, 0.1667, 0.4956], ["Ga", 0.5, 0.5, 0.4956], ["Ga", 0.6667, 0.8333, 0.4956], ["Ga", 0.5, 0.0, 0.4956], ["Ga", 0.6667, 0.3333, 0.4956], ["Ga", 0.8333, 0.6667, 0.4956], ["Ga", 0.8333, 0.1667, 0.4956], ["N", 0.1667, 0.6667, 0.4818], ["N", 0.3333, 1.0, 0.4818], ["N", 0.1667, 0.1667, 0.4818], ["N", 0.3333, 0.5, 0.4818], ["N", 0.5, 0.8333, 0.4818], ["N", 0.5, 0.3333, 0.4818], ["N", 0.6667, 0.6667, 0.4818], ["N", 0.8333, 1.0, 0.4818], ["N", 0.6667, 0.1667, 0.4818], ["N", 0.8333, 0.5, 0.4818], ["N", 0.0, 0.8333, 0.4818], ["N", 1.0, 0.3333, 0.4818], ["Ga", 0.1667, 0.6667, 0.4393], ["Ga", 0.3333, 1.0, 0.4393], ["Ga", 0.1667, 0.1667, 0.4393], ["Ga", 0.3333, 0.5, 0.4393], ["Ga", 0.5, 0.8333, 0.4393], ["Ga", 0.5, 0.3333, 0.4393], ["Ga", 0.6667, 0.6667, 0.4393], ["Ga", 0.8333, 1.0, 0.4393], ["Ga", 0.6667, 0.1667, 0.4393], ["Ga", 0.8333, 0.5, 0.4393], ["Ga", 0.0, 0.8333, 0.4393], ["Ga", 1.0, 0.3333, 0.4393], ["N", 0.0, 0.5, 0.4255], ["N", 0.1667, 0.8333, 0.4255], ["N", 0.0, 0.0, 0.4255], ["N", 0.1667, 0.3333, 0.4255], ["N", 0.3333, 0.6667, 0.4255], ["N", 0.3333, 0.1667, 0.4255], ["N", 0.5, 0.5, 0.4255], ["N", 0.6667, 0.8333, 0.4255], ["N", 0.5, 0.0, 0.4255], ["N", 0.6667, 0.3333, 0.4255], ["N", 0.8333, 0.6667, 0.4255], ["N", 0.8333, 0.1667, 0.4255], ["Ga", 0.0, 0.5, 0.383], ["Ga", 0.1667, 0.8333, 0.383], ["Ga", 0.0, 0.0, 0.383], ["Ga", 0.1667, 0.3333, 0.383], ["Ga", 0.3333, 0.6667, 0.383], ["Ga", 0.3333, 0.1667, 0.383], ["Ga", 0.5, 0.5, 0.383], ["Ga", 0.6667, 0.8333, 0.383], ["Ga", 0.5, 0.0, 0.383], ["Ga", 0.6667, 0.3333, 0.383], ["Ga", 0.8333, 0.6667, 0.383], ["Ga", 0.8333, 0.1667, 0.383], ["N", 0.1667, 0.6667, 0.3691], ["N", 0.3333, 1.0, 0.3691], ["N", 0.1667, 0.1667, 0.3691], ["N", 0.3333, 0.5, 0.3691], ["N", 0.5, 0.8333, 0.3691], ["N", 0.5, 0.3333, 0.3691], ["N", 0.6667, 0.6667, 0.3691], ["N", 0.8333, 1.0, 0.3691], ["N", 0.6667, 0.1667, 0.3691], ["N", 0.8333, 0.5, 0.3691], ["N", 0.0, 0.8333, 0.3691], ["N", 1.0, 0.3333, 0.3691], ["H", 0.3333, 1.0, 0.347], ["H", 0.1667, 0.1667, 0.347], ["H", 0.3333, 0.5, 0.347], ["H", 0.5, 0.8333, 0.347], ["H", 0.6667, 0.6667, 0.347], ["H", 0.6667, 0.1667, 0.347], ["H", 0.8333, 0.5, 0.347], ["H", 0.0, 0.8333, 0.347], ["H", 1.0, 0.3333, 0.347], ["Ga", 0.0011, 0.4968, 0.9993], ["Ga", 0.1689, 0.8318, 0.0009], ["Ga", 0.9957, 0.9927, 0.9984], ["Ga", 0.1724, 0.3358, 0.0006], ["Ga", 0.3346, 0.6659, 0.9993], ["Ga", 0.3303, 0.1648, 0.0006], ["Ga", 0.5017, 0.5041, 0.0003], ["Ga", 0.667, 0.8328, 0.0014], ["Ga", 0.4993, 0.0005, 0.9998], ["Ga", 0.6645, 0.3345, 0.9998], ["Ga", 0.8372, 0.6676, 0.9993], ["Ga", 0.8317, 0.1643, 0.0014], ["N", 0.1676, 0.663, 0.0135], ["N", 0.3346, 0.0012, 0.014], ["N", 0.1612, 0.1625, 0.0133], ["N", 0.3372, 0.504, 0.0147], ["N", 0.4984, 0.8336, 0.0141], ["N", 0.4957, 0.3344, 0.0139], ["N", 0.6701, 0.6678, 0.0143], ["N", 0.8335, 0.9982, 0.0143], ["N", 0.6645, 0.1678, 0.0138], ["N", 0.8361, 0.4979, 0.0136], ["N", 0.0031, 0.8312, 0.014], ["N", 0.0018, 0.3306, 0.0133], ["Ga", 0.1669, 0.6658, 0.056], ["Ga", 0.3339, 0.0003, 0.0563], ["Ga", 0.1652, 0.1655, 0.0558], ["Ga", 0.3344, 0.5012, 0.0565], ["Ga", 0.4993, 0.8333, 0.0562], ["Ga", 0.4994, 0.3337, 0.0561], ["Ga", 0.6675, 0.6668, 0.0563], ["Ga", 0.8338, 0.9996, 0.0563], ["Ga", 0.6658, 0.1669, 0.0561], ["Ga", 0.834, 0.4999, 0.0558], ["Ga", 0.0001, 0.8329, 0.056], ["Ga", 0.0004, 0.3333, 0.056], ["N", 0.0, 0.5, 0.0702], ["N", 0.1667, 0.8333, 0.0702], ["N", 0.0, 0.0, 0.0702], ["N", 0.1667, 0.3333, 0.0702], ["N", 0.3333, 0.6667, 0.0702], ["N", 0.3333, 0.1667, 0.0702], ["N", 0.5, 0.5, 0.0702], ["N", 0.6667, 0.8333, 0.0702], ["N", 0.5, 0.0, 0.0702], ["N", 0.6667, 0.3333, 0.0702], ["N", 0.8333, 0.6667, 0.0702], ["N", 0.8333, 0.1667, 0.0702], ["Ga", 0.0, 0.5, 0.1126], ["Ga", 0.1667, 0.8333, 0.1126], ["Ga", 0.0, 0.0, 0.1126], ["Ga", 0.1667, 0.3333, 0.1126], ["Ga", 0.3333, 0.6667, 0.1126], ["Ga", 0.3333, 0.1667, 0.1126], ["Ga", 0.5, 0.5, 0.1126], ["Ga", 0.6667, 0.8333, 0.1126], ["Ga", 0.5, 0.0, 0.1126], ["Ga", 0.6667, 0.3333, 0.1126], ["Ga", 0.8333, 0.6667, 0.1126], ["Ga", 0.8333, 0.1667, 0.1126], ["N", 0.1667, 0.6667, 0.1265], ["N", 0.3333, 1.0, 0.1265], ["N", 0.1667, 0.1667, 0.1265], ["N", 0.3333, 0.5, 0.1265], ["N", 0.5, 0.8333, 0.1265], ["N", 0.5, 0.3333, 0.1265], ["N", 0.6667, 0.6667, 0.1265], ["N", 0.8333, 1.0, 0.1265], ["N", 0.6667, 0.1667, 0.1265], ["N", 0.8333, 0.5, 0.1265], ["N", 0.0, 0.8333, 0.1265], ["N", 1.0, 0.3333, 0.1265], ["Ga", 0.1667, 0.6667, 0.1689], ["Ga", 0.3333, 1.0, 0.1689], ["Ga", 0.1667, 0.1667, 0.1689], ["Ga", 0.3333, 0.5, 0.1689], ["Ga", 0.5, 0.8333, 0.1689], ["Ga", 0.5, 0.3333, 0.1689], ["Ga", 0.6667, 0.6667, 0.1689], ["Ga", 0.8333, 1.0, 0.1689], ["Ga", 0.6667, 0.1667, 0.1689], ["Ga", 0.8333, 0.5, 0.1689], ["Ga", 0.0, 0.8333, 0.1689], ["Ga", 1.0, 0.3333, 0.1689], ["N", 0.0, 0.5, 0.1828], ["N", 0.1667, 0.8333, 0.1828], ["N", 0.0, 0.0, 0.1828], ["N", 0.1667, 0.3333, 0.1828], ["N", 0.3333, 0.6667, 0.1828], ["N", 0.3333, 0.1667, 0.1828], ["N", 0.5, 0.5, 0.1828], ["N", 0.6667, 0.8333, 0.1828], ["N", 0.5, 0.0, 0.1828], ["N", 0.6667, 0.3333, 0.1828], ["N", 0.8333, 0.6667, 0.1828], ["N", 0.8333, 0.1667, 0.1828], ["Ga", 0.0, 0.5, 0.2252], ["Ga", 0.1667, 0.8333, 0.2252], ["Ga", 0.0, 0.0, 0.2252], ["Ga", 0.1667, 0.3333, 0.2252], ["Ga", 0.3333, 0.6667, 0.2252], ["Ga", 0.3333, 0.1667, 0.2252], ["Ga", 0.5, 0.5, 0.2252], ["Ga", 0.6667, 0.8333, 0.2252], ["Ga", 0.5, 0.0, 0.2252], ["Ga", 0.6667, 0.3333, 0.2252], ["Ga", 0.8333, 0.6667, 0.2252], ["Ga", 0.8333, 0.1667, 0.2252], ["N", 0.1667, 0.6667, 0.2391], ["N", 0.3333, 1.0, 0.2391], ["N", 0.1667, 0.1667, 0.2391], ["N", 0.3333, 0.5, 0.2391], ["N", 0.5, 0.8333, 0.2391], ["N", 0.5, 0.3333, 0.2391], ["N", 0.6667, 0.6667, 0.2391], ["N", 0.8333, 1.0, 0.2391], ["N", 0.6667, 0.1667, 0.2391], ["N", 0.8333, 0.5, 0.2391], ["N", 0.0, 0.8333, 0.2391], ["N", 1.0, 0.3333, 0.2391], ["H", 0.3333, 1.0, 0.2612], ["H", 0.1667, 0.1667, 0.2612], ["H", 0.3333, 0.5, 0.2612], ["H", 0.5, 0.8333, 0.2612], ["H", 0.6667, 0.6667, 0.2612], ["H", 0.6667, 0.1667, 0.2612], ["H", 0.8333, 0.5, 0.2612], ["H", 0.0, 0.8333, 0.2612], ["H", 1.0, 0.3333, 0.2612], ["O", 0.8453, 0.3536, 0.7547], ["Ta", 0.9665, 0.8957, 0.8528], ["O", 0.6742, 0.8649, 0.6464], ["Ta", 0.5306, 0.5531, 0.6888], ["O", 0.6406, 0.8323, 0.9616], ["Ge", 0.3454, 0.724, 0.6847], ["O", 0.6832, 0.1424, 0.9073], ["O", 0.3895, 0.5988, 0.6968], ["O", 0.8257, 0.6387, 0.9605], ["O", 0.5338, 0.7639, 0.8536], ["O", 0.5053, 0.1032, 0.7626], ["O", 0.4958, 0.8793, 0.6971], ["Ta", 0.7662, 0.4491, 0.7358], ["O", 0.0552, 0.8181, 0.7525], ["O", 0.4339, 0.118, 0.7038], ["O", 0.4937, 0.8388, 0.9186], ["Ta", 0.6702, 0.0136, 0.9354], ["Ta", 0.5328, 0.1426, 0.6687], ["O", 0.9446, 0.4063, 0.9001], ["O", 0.9603, 0.8435, 0.6978], ["O", 0.1953, 0.6781, 0.9124], ["O", 0.408, 0.3606, 0.6948], ["O", 0.2066, 0.8293, 0.9621], ["O", 0.0809, 0.3559, 0.7884], ["O", 0.1918, 0.3368, 0.7392], ["O", 0.8368, 0.123, 0.7965], ["O", 0.7851, 0.9563, 0.9163], ["O", 0.3491, 0.6644, 0.9576], ["Ge", 0.5101, 0.6937, 0.9405], ["O", 0.4383, 0.1891, 0.8663], ["O", 0.2003, 0.3234, 0.6495], ["O", 0.116, 0.5536, 0.7478], ["O", 0.2948, 0.8074, 0.7537], ["O", 0.7946, 0.132, 0.9626], ["O", 0.171, 0.32, 0.8436], ["Ge", 0.1284, 0.2701, 0.8793], ["O", 0.2024, 0.7312, 0.6991], ["O", 0.7054, 0.5, 0.9092], ["O", 0.8772, 0.1698, 0.6464], ["O", 0.9174, 0.3252, 0.8385], ["O", 0.8134, 0.0017, 0.6979], ["Ge", 0.6035, 0.6753, 0.8716], ["O", 0.6881, 0.1333, 0.6813], ["O", 0.4623, 0.9935, 0.6445], ["O", 0.3007, 0.1545, 0.9609], ["O", 0.778, 0.601, 0.7592], ["O", 0.9462, 0.9161, 0.962], ["Ta", 0.2654, 0.2622, 0.9361], ["O", 0.3514, 0.1759, 0.6501], ["Ta", 0.8342, 0.7363, 0.7291], ["Ta", 0.9969, 0.237, 0.82], ["Ta", 0.5679, 0.3733, 0.8823], ["O", 0.7052, 0.8637, 0.8028], ["O", 0.2413, 0.3744, 0.9628], ["O", 0.6994, 0.5633, 0.7056], ["O", 0.5448, 0.5017, 0.8597], ["O", 0.9963, 0.9175, 0.8962], ["O", 0.9678, 0.9765, 0.6472], ["Ge", 0.9463, 0.9736, 0.927], ["O", 0.9487, 0.1877, 0.8827], ["O", 0.3154, 0.6921, 0.6484], ["O", 0.6531, 0.7413, 0.7135], ["O", 0.0656, 0.1515, 0.9338], ["Ge", 0.6743, 0.504, 0.946], ["O", 0.2811, 0.1398, 0.7484], ["O", 0.1651, 0.9483, 0.8545], ["O", 0.8479, 0.6801, 0.6471], ["O", 0.3121, 0.9787, 0.9082], ["O", 0.1401, 0.1325, 0.697], ["Ge", 0.4463, 0.1851, 0.7381], ["O", 0.1484, 0.8677, 0.6477], ["Ge", 0.6452, 0.8985, 0.7141], ["O", 0.5342, 0.5467, 0.6493], ["O", 0.9725, 0.8185, 0.815], ["Ge", 0.0799, 0.9117, 0.786], ["Ge", 0.9884, 0.8267, 0.6617], ["O", 0.5349, 0.545, 0.959], ["Ta", 0.3263, 0.8505, 0.9327], ["O", 0.9897, 0.3417, 0.7047], ["Ge", 0.7911, 0.9838, 0.7724], ["Ta", 0.3931, 0.9368, 0.7816], ["Ta", 0.8, 0.2329, 0.8739], ["Ge", 0.8256, 0.0002, 0.6606], ["O", 0.071, 0.0623, 0.7789], ["O", 0.442, 0.3343, 0.9149], ["O", 0.7573, 0.3704, 0.6984], ["Ta", 0.1172, 0.1496, 0.7382], ["O", 0.4822, 0.9056, 0.8122], ["O", 0.8476, 0.8794, 0.7534], ["O", 0.9384, 0.1438, 0.7462], ["O", 0.7098, 0.3387, 0.8669], ["O", 0.4936, 0.9856, 0.959], ["O", 0.9724, 0.0519, 0.8385], ["Ge", 0.6247, 0.9083, 0.8302], ["Ta", 0.8656, 0.3162, 0.676], ["O", 0.2512, 0.9559, 0.7974], ["O", 0.7789, 0.7616, 0.8619], ["Ta", 0.024, 0.361, 0.7491], ["O", 0.5524, 0.6404, 0.908], ["O", 0.7002, 0.0622, 0.8513], ["Ta", 0.0966, 0.4903, 0.9231], ["O", 0.9605, 0.4514, 0.6479], ["O", 0.6355, 0.3444, 0.9612], ["O", 0.2025, 0.4039, 0.9065], ["O", 0.2128, 0.1771, 0.8914], ["O", 0.0302, 0.4792, 0.9601], ["Ge", 0.2662, 0.2447, 0.6719], ["O", 0.5715, 0.3549, 0.7442], ["Ge", 0.126, 0.7085, 0.734], ["O", 0.6483, 0.3022, 0.6463], ["O", 0.6465, 0.9546, 0.7497], ["O", 0.9444, 0.6178, 0.7208], ["Ge", 0.2787, 0.0638, 0.8794]]}, "definitions": "The barrier for holes is the channel's valence edge less the insulator's, and that for electrons is the insulator's conduction edge less the channel's. By our own rule, the glass's valence edge passes over one filled level for every 20 anions, which in oxides usually puts it 0.2 to 0.7 eV under the highest, and with nitrogen can put it further. Its conduction edge passes over up to as many empty levels that are spread over fewer than ten atoms.", "run_times": ["r²SCAN and HSE06 on the channel's crystal (4 atoms): 11 s on 16 vCPUs (Intel Xeon).", "melt, quench and vibrations of the glass with PET-MAD, 6 runs (104 atoms): 2,083 to 2,254 s each on 4 vCPUs (AMD EPYC).", "r²SCAN relaxation of the glass in the DFT code, 6 runs (104 atoms): 156 to 1,776 s each on 16 vCPUs (AMD EPYC, Intel Xeon).", "levels of the glass in the DFT code, once with HSE06 and twice with dielectric-dependent PBE0, 6 runs (104 atoms): 282 to 1,200 s each on 16 vCPUs (AMD EPYC, Intel Xeon).", "melt and quench of the insulator on the channel with PET-MAD, 10 runs (281 atoms): 874 to 1,726 s each on 16 vCPUs (AMD EPYC, Intel Xeon).", "r²SCAN relaxation of the stack in the DFT code, 10 runs (371 atoms): 359 to 743 s each on 16 vCPUs (AMD EPYC, Intel Xeon)."]}